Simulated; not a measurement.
{"step": "Ni(CH2CHCH2)2* → Ni(CH2CHCH2)* + CH2CHCH2*", "covered_by": "CH3*, 6 in the cell, or 6.4 a nm²", "face": "NiAl(110)", "about": "Part of a network of reactions for the thermal atomic layer deposition of NiAl on itself. The slab was cut from the crystal at rev-vdW-DF2's lattice (a = 2.881 Å), and is 6.2 Å thick, with its lowest 50% of atoms held and Al and Ni outermost. In rev-vdW-DF2 it had the lowest surface energy of 8 endings of 5 low-index faces that aren't polar, each in its smallest cell, at chemical potentials midway between those of the film's equilibria with its two neighbouring solids. In rev-vdW-DF2's tests of this slab with Cl, CO and an adatom, a finer k-mesh than the energies' moved an energy of adsorption by up to 0.02 eV (1.2%), a wider cell (where the site was the same) by 0.01 eV (1.1%), and more held layers by 0.04 eV (2.9%), where the percentages are of those energies' mean size.", "method": "Plane-wave PAW DFT in our DFT code. rev-vdW-DF2 made the structures and vibrations, from starts that learned potentials proposed, and r²SCAN+rVV10, optB88-vdW and RPBE are single points on those structures. optB88-vdW is close kin to rev-vdW-DF2, so their agreement shows little. RPBE has no dispersion, so it binds large fragments too weakly, to the slab and to each other. A star marks what is adsorbed. Energies are electronic, with no zero-point energy unless they say so. PET-MAD ran with D3 dispersion. The slab is Al32Ni32, with its lowest 32 atoms held, in a cell of 0.94 nm² by 25 Å, with a dipole correction. Its k-mesh is 2×2 shifted for structures and 3×3 for energies, which are extrapolated from a Gaussian smearing of 0.2 eV. Each energy had a search for lower electronic states. rev-vdW-DF2's also tested for a magnet, and the other methods have spin only where it found one. In a bond or a structure the slab's atoms are marked (s) and the layer's (l), and z is from the slab's highest atom under the layer alone. Atoms count as bonded within 1.22 times the sum of their covalent radii plus 0.1 Å, and hollows of different stacking aren't told apart. Wavenumbers are with the slab held still, so by the reduced mass the stretch of a bond to one of its atoms is too low, by up to about half where that atom is much the lighter. The layer is held still too, so the stretch of a heavy atom's bond to one of its light atoms can be several times too low. The layer's copies are spectators, and whatever the equation names is added to them. Every structure has that same count, which stay whole on the slab but are arranged anew, and its energy is taken against the layer alone, as its own search arranged it, which needn't be the lowest way. What is added can squeeze the spectators into the rest of a small cell, which can cost more than on a wide face at this coverage. Only a metal atom that is added, bare or in a complex, may bond to spectators, and not if one of its ligands is their like. Any other bond to one counts as another species, and so as another step. Whether such a layer would form, or last at a process's temperature, isn't tested here. Each reactant and product is at its lowest found, in a cell of its own with the whole layer. But Ni(CH2CHCH2)2* was sought by landing the free molecule, so a lower form may lie behind a barrier. A path may pass through such a form, and the values still count from the given one.", "the_layer_alone_in_rev-vdW-DF2": {"copies_by_their_bonds": {"C to 1 Al and 2 Ni": 4, "C to 1 Al": 2}}, "search": "The learned potential PET-MAD began 32 scans, tried tops in 64 further arrangements of the spectators, and refined the lowest. Another search began from a low pose of Ni(CH2CHCH2)2* that DFT had relaxed. DFT tried only the lowest few paths, and a lower one may exist. Moves between sites, of the spectators too, are taken to be faster than the step.", "known_errors": ["Against 15 barriers of small molecules on Ru, Rh, Ir and NiAl, derived from measurements (three are those of functionals that match molecular beams, one of them RPBE), the mean absolute error was 0.41 eV (46% of the mean size) in rev-vdW-DF2, 0.50 (55%) in r²SCAN+rVV10, 0.35 (39%) in optB88-vdW and 0.16 (18%) in RPBE. On average rev-vdW-DF2 put the 7 from the gas 0.56 eV (77%) too low, the 5 splittings on the surface 0.29 eV (31%) too low and the 3 recombinations 0.28 eV (22%) too high. In rev-vdW-DF2, 29 differences between them of over 0.2 eV (0.87 on average) were 58% off, and 86% had the right sign. So rev-vdW-DF2 missed our pass mark (0.2 eV and 25%, with differences under 50% off and 85% right in sign). RPBE met it. Trends between faces are barely tested. No measured case had a halogen, a precursor or a large ligand, or was on Mo or a silicide.", "In all 26 whole reactions that were checked against tabulated enthalpies (of metal halides, carbonyls and RuO₄), all four methods put the way from the gaseous precursor to the film too far uphill, by a mean 1.6 to 1.9 eV a molecule (47% to 57% of the mean size). Their spread doesn't show this error, and how it's shared among the steps is unknown.", "That check is of clean faces. Among spectators only two values were checked, water's binding among O on Ru and CO's barrier to burning among O on Rh (with 0.44 of a layer, against the measured 0.5), and the mean absolute error was 0.18 eV (20% of the mean size) in rev-vdW-DF2, 0.33 (37%) in r²SCAN+rVV10, 0.18 (21%) in optB88-vdW and 0.27 (30%) in RPBE. These are too few for a pass.", "A lower arrangement may exist. A fragment that is no step's reactant has seldom had such a start.", "Of 161 random states and tops on covered faces, a search twice as long from another seed found one lower by over 0.1 eV for 29 (18%), by 1.12 eV at most, and only a higher one for 25. It found one for 1 of the 2 that had none.", "In 14 random cases with no spin in the narrower cells, VASP's r²SCAN+rVV10 gave the saddles' heights over their two ends within 0.008 eV of this program's on average (1.0% of their mean size), and 0.04 eV at worst."], "outcome": "The top is a saddle that was converged on DFT's forces, with a negative curvature along its mode. DFT relaxations from its two sides gave the structures before and after it. Those could stop at 0.05 eV/Å, so either may be a shelf and no true minimum.", "top_above_the_reactants_eV": {"covered": {"rev-vdW-DF2": 1.17, "r²SCAN+rVV10": 1.12, "optB88-vdW": 1.25, "RPBE": 2.38, "range": "1.26 eV, 85% of their mean size (0.13 eV without RPBE)"}, "clean": {"rev-vdW-DF2": 0.13, "r²SCAN+rVV10": 0.22, "optB88-vdW": 0.04, "RPBE": -0.07}}, "top_above_the_free_molecule_eV": {"covered": {"rev-vdW-DF2": 0.58, "r²SCAN+rVV10": 0.51, "optB88-vdW": 0.45, "RPBE": 2.73, "range": "2.28 eV, 214% of their mean size (0.13 eV without RPBE)", "signs": "agree"}, "clean": {"rev-vdW-DF2": -0.84, "r²SCAN+rVV10": -0.87, "optB88-vdW": -0.96, "RPBE": 0.49}}, "rise_of_the_top_from_the_clean_face_eV": {"rev-vdW-DF2": 1.42, "r²SCAN+rVV10": 1.39, "optB88-vdW": 1.41, "RPBE": 2.24, "range": "0.85 eV, 53% of their mean size (0.03 eV without RPBE)", "signs": "agree"}, "rates": {"about": "By transition-state theory, at kT/h over the highest in free energy of the top and the two sides, with no tunnelling, diffusion or count of equivalent paths. Where two fragments meet, a constant is per site, and is to be multiplied by both coverages. The adsorbate's atoms vibrate harmonically on a rigid slab, with imaginary modes and those under 50 cm⁻¹ raised to that, which understates the entropy of what is loosely bound. They leave out the layer's own vibrations and the entropy of its arrangements. The products apart have no energy here, so no rise to them is counted.", "°C": [200, 300, 400], "forward": {"rev-vdW-DF2_zero_point_change_to_the_top_eV": -0.04, "rev-vdW-DF2_prefactor_over_the_top_at_300_°C_per_s": "3.7e+11", "log10_rate_constant_per_s": {"rev-vdW-DF2": [-0.5, 1.6, 3.1], "r²SCAN+rVV10": [0.0, 2.1, 3.5], "optB88-vdW": [-1.4, 0.9, 2.6], "RPBE": [-13.5, -9.1, -6.0], "range": [13.5, 11.2, 9.5], "range_without_RPBE": [1.4, 1.2, 0.9]}}, "from_the_gas": {"about": "Of an ideal gas that is trapped at every collision, and then either leaves or takes this step, on 15 sites a nm². It assumes a free way to where the path begins, which may be a ready hole in the layer, so the real chance may be orders of magnitude lower.", "collisions_per_site_and_s_at_10_Pa": [6800.0, 6200.0, 5700.0], "log10_chance_per_collision_if_the_way_in_is_free": {"rev-vdW-DF2": [-11.2, -10.0, -9.1], "r²SCAN+rVV10": [-10.5, -9.4, -8.5], "optB88-vdW": [-9.8, -8.8, -8.1], "RPBE": [-34.1, -28.8, -25.1], "range": [24.3, 20.0, 17.0], "range_without_RPBE": [1.4, 1.2, 1.0]}}}, "in_rev-vdW-DF2": {"apart": {"Ni(CH2CHCH2)2*": "it lies clear of the slab"}, "along_the_path": {"before": {"eV_against_the_top_on_the_structures_mesh": -0.4, "parting_Ni1–C15_Å": 2.02, "bonded": "Ni to 2 Al and 2 Ni; C to 1 Al"}, "top": {"eV_against_the_top_on_the_structures_mesh": 0.0, "parting_Ni1–C15_Å": 2.72, "bonded": "Ni to 2 Al and 2 Ni; C to 1 Al"}, "after": {"eV_against_the_top_on_the_structures_mesh": -0.1, "parting_Ni1–C15_Å": 3.35, "bonded": "Ni to 1 Al and 2 Ni; C to 1 Al"}}, "at_the_top": {"bonds_to_the_slab_Å": {"Ni1–Al(s)": [2.46, 2.87], "Ni1–Ni(s)": [2.52, 2.55], "C15–Al(s)": [2.17]}, "own_bonds_Å": {"Ni1–C2": 2.31, "Ni1–C5": 2.0, "C2–C5": 1.39, "Ni1–C7": 2.02, "C5–C7": 1.44, "C10–C13": 1.34, "C13–C15": 1.49}, "bader_charge_e": -0.9, "bader_charges_e": {"Ni1": 0.0, "C2": -0.12, "C5": -0.09, "C7": -0.19, "C10": -0.07, "C13": -0.03, "C15": -0.55}, "work_function_eV": {"the_layer_alone": 3.91, "with_it": 3.81}, "wavenumbers_cm-1": "126i 80 107 112 118 131 136 150 160 177 184 212 286 373 393 408 468 508 623 671 708 833 854 907 912 916 935 951 1013 1013 1024 1161 1177 1231 1289 1382 1386 1391 1431 1508 1618 2900 2998 3018 3022 3030 3042 3051 3115 3117 3129", "to_the_nearest_spectators_Å": ["H9–H(l) 1.79", "H8–H(l) 2.05", "H12–H(l) 2.07"], "structure_Å": "Ni1 0.00 0.00 1.62; C2 0.72 0.76 3.68; H3 1.71 1.16 3.43; H4 0.09 1.39 4.30; C5 0.43 -0.58 3.48; H6 -0.46 -1.02 3.94; C7 1.18 -1.36 2.53; H8 2.26 -1.17 2.45; H9 0.92 -2.42 2.48; C10 -3.30 -0.54 3.13; H11 -3.52 -1.17 3.99; H12 -3.73 -0.84 2.18; C13 -2.51 0.54 3.23; H14 -2.08 0.75 4.22; C15 -2.18 1.54 2.17; H16 -3.08 2.14 1.97; H17 -1.43 2.24 2.54; Al(s) -2.01 1.28 0.03; Al(s) 1.28 -1.01 -0.23; Ni(s) -1.22 -1.03 -0.38; Ni(s) 0.52 1.42 -0.40; H(l) 1.68 -3.67 1.43; H(l) 3.99 -0.59 1.53; H(l) -5.19 -2.31 2.37"}}, "notes": ["Ni(CH2CHCH2)2* is bound differently on the clean face (Ni to 2 Al and 2 Ni; C to 1 Al (×2)), so the two faces' values are of unlike states.", "Where a top lies below the reactants or the products, the barrier is only the rise to the higher of those.", "In RPBE the reactant lies above the free molecule at this structure, so barriers and rates from that state mean little there."], "run_times": ["a search for a fragment's layers with the learned potential PET-MAD (128 atoms): 3,520 s on 16 vCPUs (AMD EPYC).", "anneals by molecular dynamics, and relaxations with a learned potential, and not DFT (88 atoms): 112 s on one shared H100.", "relaxations with a learned potential, and not DFT (88 atoms): 1 s on one shared H100.", "rev-vdW-DF2 relaxation of a slab in our DFT code, 5 runs (88 atoms): 38 to 112 s each on 16 vCPUs (AMD EPYC, Intel Xeon).", "rev-vdW-DF2 single point on a slab in our DFT code, with a search for lower electronic states, 4 runs (88 to 105 atoms): 25 to 296 s each on 16 vCPUs (AMD EPYC, Intel Xeon).", "a search for a fragment's poses with the learned potential PET-MAD (81 atoms): 449 s on 16 vCPUs (AMD EPYC).", "a search for a step's saddles with the learned potential PET-MAD, 3 runs (81 to 105 atoms): 1,567 to 2,981 s each on 16 vCPUs (AMD EPYC, Intel Xeon).", "a search for a fragment's poses among spectators with the learned potential PET-MAD (105 atoms): 1,064 s on 16 vCPUs (Intel Xeon).", "rev-vdW-DF2 search for a saddle and its ends in our DFT code, with the learned potential PET-MAD choosing the steps, 2 runs (105 atoms): 817 to 968 s each on 16 vCPUs (AMD EPYC, Intel Xeon).", "r²SCAN+rVV10 single point on a slab in our DFT code, with a search for lower electronic states, 2 runs (88 to 105 atoms): 185 to 242 s each on 16 vCPUs (Intel Xeon).", "optB88-vdW single point on a slab in our DFT code, with a search for lower electronic states, 2 runs (88 to 105 atoms): 95 to 112 s each on 16 vCPUs (Intel Xeon).", "RPBE single point on a slab in our DFT code, with a search for lower electronic states, 2 runs (88 to 105 atoms): 23 to 34 s each on 16 vCPUs (AMD EPYC, Intel Xeon).", "rev-vdW-DF2 force constants of an adsorbate by finite differences in our DFT code, 3 runs (105 atoms): 378 to 610 s each on 16 vCPUs (AMD EPYC, Intel Xeon)."]}